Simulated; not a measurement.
{"formula": "MnB", "space_group": "Cmcm", "property": "surface energy and work function", "of": {"face": "(0 0 1)", "termination": "MnB, with MnB at 1.47 Å beneath it as cut"}, "method": {"name": "r²SCAN on a slab", "program": "dft", "known_error": "In our r²SCAN tests on four faces of Fe and Ni, work functions were 0.25 to 1.0 eV too low, and Fe's mean surface energy matched measurement; other magnets' are untested."}, "notes": ["The slab was started in the crystal's magnetic order, and no other was tried at the face.", "The surface stress is rough: in our test on one face of a metal, it went from 0.8 to 1.9 N/m with the mesh and the thickness.", "The moments are sizes, for each element's outermost atoms, however deep those lie. Each is within a sphere whose radius is about 0.4 of its atom's shortest bond, so a change in that bond at the face changes the value by that alone.", "The cut breaks 44.1 Mn–Mn (2.64 to 2.95 Å), 35.3 Mn–B (2.17 Å) and 8.8 B–B (1.80 Å) bonds per nm², for the two new faces together.", "The slab is bare and stoichiometric. A learned potential (PET-OMat) chose its cut and starting positions, from which r²SCAN relaxed it. A reconstruction may have been missed, and no other thickness was tried.", "The remaining notes are on the crystal's structure and ground state.", "r²SCAN can give a metal moments that are too large, or that the real one lacks, and can choose the wrong order."], "structure": {"cell": {"a": 2.972, "b": 7.625, "c": 2.945}, "sites": [["Mn", "4c", 0, 0.1441, 0.25], ["B", "4c", 0, 0.4316, 0.25]], "relaxed_in": "r²SCAN", "starting_structure": "a calculated one from the Materials Cloud three-dimensional crystals database, as copied in the data set Massive Atomic Diversity", "slab": {"atoms": 16, "thickness_A": 11.8, "surface_cell": {"a": 2.97, "b": 4.09, "gamma": 111.3}}}, "values": {"surface_energy_J_per_m2": 2.89, "work_function_eV": 4.51, "tensile_surface_stress_averaged_over_directions_N_per_m": 2.8, "outer_atoms_move_out_from_slab_middle_A": {"Mn": 0.03, "B": -0.07}, "moment_within_spheres_of_topmost_atoms_μB": {"Mn": 3.0}, "their_moment_within_spheres_in_the_crystal_μB": {"Mn": 2.16}}, "ground_state": {"method": "r²SCAN", "program": "dft", "energy_above_hull_meV_per_atom": 11, "magnetic_order": "ferromagnetic"}, "notes_on_the_results": {"notes": ["The remaining notes are on the crystal's structure and ground state.", "The crystal lies 11 meV per atom above another structure of this formula, a measured one (COD 4003013) in space group Pnma."]}, "run_times": {"this_property": ["The learned potential PET-OMat, first guess at the structure, which DFT may not use (4 atoms): 8 s on 4 vCPUs (Intel Xeon).", "The learned potential PET-OMat, screening and relaxations of candidate slabs, 3 runs (at most 96 atoms): from 19 s (1 face) to 85 s (13 faces) on 16 vCPUs (AMD EPYC), summing to 2.2 min.", "r²SCAN relaxation in a fixed cell, 3 runs (spin-polarised, cell with vacuum): from 15 s (12 atoms, 169 k-points, 5 steps) to 50 s (24 atoms, 81 k-points, 6 steps) on 16 vCPUs (AMD EPYC), summing to 86 s.", "r²SCAN single point, 6 runs (spin-polarised): from 10 s (4 atoms, 8,303 k-points) to 71 s (24 atoms, 182 k-points, cell with vacuum) on 16 vCPUs, summing to 2.9 min.", "Together these used 1.8 vCPU-hours.", "These runs were for 3 cuts of its faces together."]}}